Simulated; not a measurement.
{"formula": "CaY2O4", "space_group": "Cmcm", "property": "point defect", "of": {"defect": "Mg on Y's site"}, "method": {"name": "HSE06 supercell at one k-point, with the atoms held where r²SCAN left them after a search in PBEsol, and corrected for its size", "program": "VASP 6.6.1, with our DFT code for the band gap and the permittivities, and pydefect 0.10.1 for the correction", "known_error": "Only two deep acceptors' levels were checked, which were 0.06 and 0.13 eV deeper than measured; it binds localised holes less deeply than our study in r²SCAN, by up to 2 eV in the widest gaps."}, "notes": ["Charges from +3 to −1 were calculated, in a supercell of 70 atoms whose images lie 9.9 Å apart. There, at one mean-value k-point, away from Γ, VASP relaxed 16 defect structures with PBEsol, and then, with r²SCAN, the best at each charge that the defect held. A relaxation stops, often at its first step in the second functional, once it is predicted to gain under 4 meV more in the first or 8 meV in the second, and that gain is counted. One that runs out of steps may have up to 50 meV left. The size correction (after Kumagai and Oba) uses a static permittivity of 17 to 45 by axis.", "This Mg has no valence electron left to give once the defect's charge is −1, so at +1 the further holes are on the host's atoms. Only the nearest neighbours are listed, so longer bonds may be left out.", "The remaining notes are on the crystal's structure and ground state.", "The gap in r²SCAN is typically 20 to 30% too narrow, by our tests."], "caution": "Some of these results are doubtful; see the notes after them.", "structure": {"cell": {"a": 3.299, "b": 10.991, "c": 10.884}, "sites": [["Ca", "4c", 0, 0.1122, 0.25], ["Y", "8f", 0, 0.3677, 0.0745], ["O", "4a", 0, 0, 0], ["O", "4c", 0, 0.4673, 0.25], ["O", "8f", 0, 0.2673, 0.6133]], "relaxed_in": "r²SCAN", "starting_structure": "a calculated one from the Materials Project"}, "values": {"host_band_gap_eV": 4.72, "stable_charges": null, "transition_levels": [{"charges": "+2/+1", "above_valence_band_eV": null, "below_conduction_band_eV": null}, {"charges": "+1/-1", "above_valence_band_eV": null, "below_conduction_band_eV": null}]}, "ground_state": {"method": "r²SCAN", "program": "our DFT code", "energy_above_hull_meV_per_atom": 74, "magnetic_order": "none"}, "notes_on_the_results": {"notes": ["VASP then ran HSE06 on five of the defect's structures and on the perfect cell, with the atoms held. Those are the states that were stable in r²SCAN or might become so, and the hybrid hasn't tested any other charge. The valence-band top is the perfect cell's highest level, moved by r²SCAN's step from its k-point to the true top, and the gap of 4.7 eV is HSE06's by our DFT code.", "The study in r²SCAN has these doubts. The closed shell at a charge of +1 came out unstable beside a stable open one, from whose structure it wasn't started. So a lower form or spin of it may have been missed, and its energy and levels aren't settled. By this method a hole also traps itself in the perfect crystal, by 0.55 eV, so no more than the rest of its depth binds it to the defect. The hybrid ran only on its structures, so a level beside a charge of +1 isn't settled here either.", "As the Fermi level rises through the gap, the defect's charge seems to go from +2 to +1, then −1. (+2/+1) isn't settled, and came out 0.46 eV above the valence-band top and 4.26 eV below the conduction-band bottom. (+1/−1) isn't settled, and came out 0.76 eV above the valence-band top and 3.96 eV below the conduction-band bottom. It takes more than one electron at once, but there the charge 0 lies 0.04 eV higher, so near that a negative U isn't shown.", "Counting from the valence-band top, the study from r²SCAN's energies, in the same gap, has (+2/0) unsettled at 0.40 eV; (0/−1) at 1.16 eV. That study's energy at a charge of 0 isn't plain r²SCAN's, whose self-interaction tends to spread a carrier. The trapped hole's energy is taken from its orbital, as calculated in the same structure without that carrier. Not all of that study's levels are settled.", "At a charge of −1, it has 6 O at 2.08 to 2.42 Å, where Y had 6 O at 2.20 to 2.34 Å. At a charge of +1, it has 6 O at 1.98 to 2.42 Å, where Y had 6 O at 2.20 to 2.34 Å, and lies 0.5 Å off the site, and one O atom has moved 1.4 Å off its site, and two O have formed a bond of 1.53 Å. At a charge of +2, with one unpaired electron and 80% of the atoms' spin on two O, it has 5 O at 1.95 to 2.28 Å, where Y had 6 O at 2.20 to 2.34 Å (of which 1 O is now 2.52 Å away), and lies 0.6 Å off the site, and one O atom has moved 1.8 Å off its site, and two O have formed a bond of 1.45 Å.", "At a charge of +2, HSE06 leaves a force of 0.7 eV/Å, net of any in the perfect cell, on an atom, so that state might gain up to some tenths of an eV by relaxing. With self-interaction taken out, the study in r²SCAN traps a hole 1.16 eV from the valence-band top, at a charge of 0. Methods can differ by half an eV or more on such a carrier, even on one structure.", "HSE06 often makes so wide a gap too narrow, by a few tenths of an eV or, in the widest, by over 2 eV, so levels may lie further from one edge or both than is given, and one just inside the true gap may be missed.", "The remaining notes are on the crystal's structure and ground state.", "Another structure of this formula, one from the Materials Project in space group Fd-3m, lies 17 meV per atom below the crystal."]}, "run_times": {"this_property": ["Our DFT code, r²SCAN single point (14 atoms, 81 k-points): 7 s on 4 vCPUs (AMD EPYC).", "Our DFT code, HSE06 single point (14 atoms, 24 k-points): 10 s on 16 vCPUs (AMD EPYC).", "Our DFT code, r²SCAN single point with band energies (14 atoms, 96 k-points, bands at 4 k-points): 7 s on 4 vCPUs (AMD EPYC).", "Our DFT code, r²SCAN DFPT Γ-point phonons, permittivity and Born charges with their ground state (14 atoms, 81 k-points, further k-points of its own for the field's response): 35 s on 16 vCPUs (AMD EPYC).", "pydefect, finite-size charge corrections, 29 runs: 2 to 4 s each on 4 vCPUs, summing to 76 s.", "Its runs, timed or not, include those on the perfect crystal, and the semilocal search for the defect's structures."]}}